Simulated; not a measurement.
{"formula": "Cu3AsS4", "space_group": "Pmn2_1", "property": "orbital make-up of the electronic states", "method": {"name": "r²SCAN, with Löwdin's projections of the states", "program": "our DFT code", "known_error": "In our tests on 61 crystals, our DFT code and VASP agreed within 0.05 eV on a centre and 1 point on a share nine times in ten, but another choice of orbitals often changes a share by 10 to 60% of itself, and typically moves a centre by 0.1 eV, or by 0.3 for an early metal's d and 0.7 for a metal's p."}, "notes": ["Our DFT code projects the states on free atoms' orbitals, made orthogonal by Löwdin's method, and our own script averages over energy, so counts and shares are approximate.", "A shell's centre is the mean energy of the middle 80% of its filled states, over all its element's atoms, and its marks are the means around their 10% and 90% points. Its count includes its share of the bonds, so a formally empty shell has one too.", "Energies are from the valence-band top, and states are counted down to −12 eV, or −17 for As 4s, As 4p and S 3p. A shell may have gaps between its marks, so its centre is a mean and needn't be a level. Weight in a distant band can pull a mark far out, and the centre too.", "The shares of the highest filled and the lowest empty state are means over any states that are degenerate with them. Those within 0.3 eV can differ, since a flatter band nearby can outweigh that state.", "The rest of the states lies in shells that aren't named, such as most elements' outer s, or in no orbital, as between the atoms. Most metals' empty p shells aren't projected on, so their neighbours' counts and shares take in part of that weight.", "The remaining notes are on the crystal's structure and ground state.", "r²SCAN puts Cu's and Ag's filled d levels too high, so such a compound's gap is typically 0.6 to 1.1 eV too narrow, and can close."], "values": {"filled_shells": {"Cu 3d": {"electrons_per_atom": 9.7, "centre_eV": -2.37, "lower_mark_eV": -4.4, "upper_mark_eV": -1.1}, "As 4s": {"electrons_per_atom": 1.5, "centre_eV": -13.5, "lower_mark_eV": -16.6, "upper_mark_eV": -6.8}, "As 4p": {"electrons_per_atom": 2.7, "centre_eV": null, "lower_mark_eV": null, "upper_mark_eV": -2.3}, "S 3p": {"electrons_per_atom": 4.7, "centre_eV": -4.54, "lower_mark_eV": -7.1, "upper_mark_eV": -1.0}}, "shares_within_0.3_eV_of_the_valence_band_top_percent": {"S 3p": 48, "Cu 3d": 47, "As 4p": 1, "the rest": 3}, "shares_within_0.3_eV_of_the_conduction_band_bottom_percent": {"S 3p": 54, "As 4s": 19, "Cu 3d": 15, "As 4p": 1, "the rest": 10}, "shares_of_the_highest_filled_state_percent": {"S 3p": 51, "Cu 3d": 46, "As 4p": 1, "the rest": 2}, "shares_of_the_lowest_empty_state_percent": {"S 3p": 43, "As 4s": 18, "Cu 3d": 9, "As 4p": 1, "the rest": 29}}, "structure": {"cell": {"a": 7.375, "b": 6.408, "c": 6.125}, "sites": [["Cu", "2a", 0, 0.1597, 0], ["Cu", "4b", 0.2493, 0.3284, 0.5047], ["As", "2a", 0, 0.8298, 0.4982], ["S", "2a", 0, 0.1573, 0.372], ["S", "2a", 0, 0.8269, 0.8647], ["S", "4b", 0.2489, 0.6625, 0.3748]], "relaxed_in": "r²SCAN", "starting_structure": "a measured one from the Crystallography Open Database"}, "ground_state": {"method": "r²SCAN", "program": "our DFT code", "energy_above_hull_meV_per_atom": 24, "magnetic_order": "none"}, "notes_on_the_results": {"notes": ["Part of As 4p lies far down, among the s bands, which pull its lower mark down to −14.5 eV, and can pull its centre too, which comes out at −7.43 eV, so neither is given as a value."]}, "run_times": {"this_property": ["Our DFT code, r²SCAN single point with density of states (16 atoms, 100 k-points, 648-point k-mesh for the density of states): 41 s on 16 vCPUs (AMD EPYC)."]}}